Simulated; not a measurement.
{"formula": "K2TlCu2Cl6", "space_group": "C2/m", "property": "plasma frequency and Fermi velocity", "method": {"name": "r²SCAN+U+rVV10 (U = 3 eV on Cu)", "program": "The DFT code and BoltzTraP2 26.3.1", "known_error": "In our tests on 28 metals, its plasma frequencies missed the measured ones by 13% in the median and were mostly too high, most of all in the magnets Fe and FeSn, at 1.7 and 2.6 times the measured."}, "notes": ["BoltzTraP2 interpolated the bands from 504 irreducible k-points. The sums over the Fermi surface are at 300 K, without spin–orbit coupling. The plasma frequency is Drude's, unscreened. All electrons are taken to have one mean free path λ, which isn't calculated. Correlations that make electrons heavier are left out.", "These figures depend on the U, and this method can leave a real Mott insulator metallic.", "These are the figures of the magnetic order that is given, and can change much with that order.", "The remaining notes are on the crystal's structure and ground state.", "r²SCAN+U+rVV10 can choose the wrong magnetic order, or give one to a crystal that really has none."], "caution": "The crystal's structure or ground state is in some doubt; see the notes after the results.", "structure": {"cell": {"a": 12.401, "b": 6.992, "c": 7.818, "beta": 113.47}, "sites": [["K", "4i", 0.216, 0, 0.7036], ["Tl", "2a", 0, 0, 0], ["Cu", "4i", 0.4634, 0, 0.3056], ["Cl", "4i", 0.2748, 0, 0.1329], ["Cl", "8j", 0.082, 0.253, 0.3538]], "relaxed_in": "r²SCAN+U+rVV10 (U = 3 eV on Cu)", "starting_structure": "a calculated one from the Alexandria database"}, "values": {"plasma_frequency_eV": 0.83, "rms_fermi_velocity_1e5_m_per_s": 1.17, "resistivity_times_mean_free_path_1e-16_ohm_m2": 88.9, "lowest_plasma_frequency_eV": 0.26, "highest_plasma_frequency_eV": 1.34, "resistivity_times_mean_free_path_along_best_axis_1e-16_ohm_m2": 35.2, "resistivity_times_mean_free_path_along_worst_axis_1e-16_ohm_m2": 679, "spin_polarisation_of_current_percent": -100}, "ground_state": {"method": "r²SCAN+U+rVV10", "program": "dft", "energy_above_hull_meV_per_atom": 95, "magnetic_order": "ferromagnetic", "kind_of_order_is_decided_in_this_method": false}, "notes_on_the_results": {"notes": ["The plasma frequency is 1.34 eV along b, 0.43 at 11° from the normal to the ab plane and 0.26 at 11° from a, with a root mean square of 0.83.", "The resistivity times λ is 35.2 × 10⁻¹⁶ Ω m² along b, 260 at 12° from the normal to the ab plane and 679 at 12° from a, with a harmonic mean of 88.9.", "The mean plasma frequency is 0.00 eV for the majority spin and 0.83 eV for the minority spin, which add in squares. In these sums the two spins have 0.00 and 0.55 states per eV and atom. With one relaxation time, the current's spin polarisation is 100%, in favour of the minority spin.", "The remaining notes are on the crystal's structure and ground state.", "The magnetic order is undecided, since the lowest states are too close to rank with confidence.", "The ground state's Fermi level lies about 0.3 eV below a gap of about 3.4 eV, with 1 hole between them for every 11 atoms.", "The crystal comes out as a metal with its U, which suits insulators: a U favours moments, and an order of charges or orbitals that would open a gap can be missed."]}, "run_times": {"this_property": ["r²SCAN+U+rVV10 single point with band energies, 5 runs (11 atoms, 384 k-points, spin-polarised): from 42 s (bands at 196 k-points) to 83 s (bands at 72 k-points) on 16 vCPUs (Intel Xeon), summing to 5.4 min.", "BoltzTraP2, band interpolation and Boltzmann transport, 3 runs (11 atoms, 4 bands): from 3 s (72 irreducible k-points) to 3 s (504 irreducible k-points) on 4 vCPUs (AMD EPYC), summing to 9 s.", "Together these used 88 vCPU-minutes."]}}